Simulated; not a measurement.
{"formula": "Ga8SbAs7", "space_group": "F-43m", "property": "Seebeck coefficient against doping and temperature", "of": {"carriers": "holes"}, "method": {"name": "Boltzmann equation at a constant relaxation time, on HSE06's bands with spin–orbit coupling, as our own script fitted them to its levels and r²SCAN's", "program": "The DFT code and BoltzTraP2 26.3.1", "known_error": "In our tests on 16 doped crystals with gaps under 1 eV in r²SCAN, it missed 66 measured coefficients by 20 μV/K in the median, and nine in ten by under 70."}, "notes": ["BoltzTraP2 interpolated the bands from 59 k-points that symmetry leaves distinct, and misses further points near the edges by about 1 meV.", "Each mass is that of one parabolic band with as many holes and the same conductivity or Seebeck coefficient.", "While one sign of carrier conducts, the coefficient depends on how the relaxation time changes with energy, and not on its length. The second set of values has scattering in proportion to the density of states, which in doped crystals missed measurements by more, nearly always falling short, and sometimes had the wrong sign.", "Doping only moves the Fermi level in the static crystal's bands, which is crude at 10²¹ per cm³. Phonon drag and polarons are left out, and whether the crystal can be so doped or so heated isn't calculated.", "The remaining notes are on the crystal's structure and ground state.", "With spin–orbit coupling a gap in r²SCAN is usually too narrow, so it needn't be nearer the real one than the gap without."], "caution": "Some of these results are doubtful; see the notes after them.", "values": {"net_doping_per_cm3": [1e+18, 1e+19, 1e+20, 1e+21], "seebeck_coefficient_microvolt_per_K": {"300 K": [418, 228, 85, 33], "600 K": [524, 329, 158, 64], "900 K": [566, 397, 216, 89]}, "seebeck_coefficient_with_scattering_by_density_of_states_microvolt_per_K": {"300 K": [358, 172, 43, 11], "600 K": [452, 259, 93, 23], "900 K": [71, 310, 138, 36]}, "conductivity_over_relaxation_time_1e18_per_ohm_m_s": {"300 K": [0.076, 0.75, 6.7, 53], "600 K": [0.069, 0.68, 6.4, 53], "900 K": [0.065, 0.63, 6.0, 51]}, "undoped_seebeck_coefficient_microvolt_per_K": {"600 K": -472, "900 K": -306}, "undoped_seebeck_coefficient_with_scattering_by_density_of_states_microvolt_per_K": {"600 K": -684, "900 K": -450}, "undoped_conductivity_over_relaxation_time_1e18_per_ohm_m_s": {"600 K": 0.00092, "900 K": 0.024}, "undoped_carriers_of_each_sign_per_cm3": {"600 K": 2100000000000000.0, "900 K": 6.5e+16}, "fermi_level_below_the_valence_band_top_eV": {"300 K": [-0.06, 0.01, 0.12, 0.43], "600 K": [-0.18, -0.06, 0.1, 0.42], "900 K": [-0.33, -0.15, 0.06, 0.4]}, "conductivity_mass_in_electron_masses": {"300 K": [0.37, 0.37, 0.42, 0.53], "600 K": [0.41, 0.41, 0.44, 0.54], "900 K": [0.44, 0.45, 0.47, 0.55]}, "seebeck_mass_in_electron_masses": {"300 K": [0.56, 0.57, 0.64, 1.1], "600 K": [0.63, 0.64, 0.71, 1.1], "900 K": [0.73, 0.73, 0.79, 1.0]}, "highest_power_factor_over_relaxation_time_1e10_W_per_m_K2_s": {"300 K": 5.9, "600 K": 21, "900 K": 41}, "doping_at_that_power_factor_per_cm3": {"300 K": 1e+21, "600 K": 1e+21, "900 K": 8e+20}, "seebeck_coefficient_at_that_power_factor_microvolt_per_K": {"300 K": 33, "600 K": 64, "900 K": 99}, "with_a_coefficient_of_at_least_100_microvolt_per_K": {"highest_power_factor_over_relaxation_time_1e10_W_per_m_K2_s": {"300 K": 4.9, "600 K": 19, "900 K": 41}, "doping_at_that_power_factor_per_cm3": {"300 K": 5e+19, "600 K": 3e+20, "900 K": 8e+20}, "seebeck_coefficient_at_that_power_factor_microvolt_per_K": {"300 K": 118, "600 K": 101, "900 K": 101}}, "gap_of_these_bands_eV": 0.83}, "structure": {"cell": {"a": 11.455}, "sites": [["Ga", "16e", 0.1295, 0.1295, 0.1295], ["Ga", "16e", 0.6247, 0.6247, 0.6247], ["Sb", "4a", 0, 0, 0], ["As", "4b", 0.5, 0.5, 0.5], ["As", "24g", 0.0001, 0.25, 0.25]], "relaxed_in": "r²SCAN", "starting_structure": "an ordered model of a disordered alloy, made by putting other elements into a structure from the Materials Project or the Crystallography Open Database and relaxing it with the learned potential PET-OMat"}, "ground_state": {"method": "r²SCAN", "program": "dft", "energy_above_hull_meV_per_atom": 18, "magnetic_order": "none"}, "notes_on_the_results": {"notes": ["The bands are r²SCAN's, corrected by a fit to HSE06's own levels at 33 k-points. Near the edges the fit misses a point that is left out of it by about 2 meV, on average.", "The bands have a gap of 0.83 eV, against a gap of 0.41 eV in r²SCAN with spin–orbit coupling. HSE06 was made self-consistent on a thin k-mesh, which can widen a narrow gap by about 0.05 eV.", "Within 0.3 eV of their top, the valence bands have maxima at Γ (one valley, shared by 2 bands).", "The undoped crystal's own electrons and holes change the coefficient by 10 μV/K or more up to 10¹⁸ per cm³ at 900 K, and the second set's often at heavier doping and lower temperature too. Those values hang on the gap, and on giving electrons and holes the same relaxation time.", "The undoped values hang on the gap, and the coefficient above all on the assumption that electrons and holes have the same relaxation time. At 600 and 900 K they hold only for a perfect crystal, since a real one's defects can outnumber so few carriers. At 300 K the gap is too wide for the sums to give them.", "The highest power factor is sought among the dopings of 10¹⁷ to 10²¹ per cm³ that give the coefficient the carriers' own sign, and leave the Fermi level within 0.5 eV of the gap. At 300 and 600 K it is still rising at one of those limits. At 300, 600 and 900 K its coefficient is under 100 μV/K in size, so the carriers' own conduction of heat would leave a poor thermoelectric.", "The remaining notes are on the crystal's structure and ground state.", "Without spin–orbit coupling, a narrow gap in r²SCAN of a compound of Sb, Te, Hg or Tl can be too wide as well as too narrow."]}, "run_times": {"this_property": ["r²SCAN+SOC single point with band energies, 5 runs (16 atoms, 4×4×4 k-mesh): from 15 s (bands at 7 k-points) to 43 s (bands at 40 k-points) on 16 vCPUs (AMD EPYC), summing to 2.2 min.", "Gaussian-process model of a hybrid's correction to the bands, 3 runs: 1 to 2 s each on 4 vCPUs (AMD EPYC), summing to 5 s.", "HSE06+SOC single point with band energies, 3 runs (16 atoms, 2×2×2 k-mesh, light settings): from 3.0 min (bands at 9 k-points) to 3.6 min (bands at 12 k-points) on 32 vCPUs (AMD EPYC), summing to 9.8 min.", "BoltzTraP2, band interpolation and Boltzmann transport (16 atoms, 30 bands, 59 irreducible k-points): 8 s on 4 vCPUs (AMD EPYC).", "BoltzTraP2, band interpolation and search for valleys (16 atoms, 30 bands, 59 irreducible k-points): 6 s on 4 vCPUs (AMD EPYC).", "Together these used 5.8 vCPU-hours."]}}